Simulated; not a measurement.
{"material": "amorphous Er₂Si₂O₇ on GaN", "family": "amorphous insulators on GaN and silicon carbide", "design": {"channel": "GaN", "host": "Er", "guest": "Si", "share": 0.5, "nitrogen": 0}, "what": "one periodic stack of amorphous Er₂Si₂O₇ and GaN(0001), with two interfaces", "formula": "Er20Ga120H18N120O79Si20", "method": "Quenched from the melt with the learned potential PET-MAD, and partly relaxed in r²SCAN (our DFT code) with the channel's inner planes held. The barriers use this stack's line-up, HSE06 edges for the channel, and dielectric-dependent PBE0 edges for the vibrating glass. The channel is two mirrored halves, whose backs are capped with hydrogen and face each other across a gap.", "check_against_measurements": {"summary": "Barriers for holes were compared with 18 photoemission values from three groups, mostly of simple oxides on GaN. A change of insulator within one group's values was 0.63 eV off, against 1.03 eV for predicting no change, but among the metal oxides alone it was hardly better than predicting no change. Barriers for electrons failed the same check (1.6 eV off, no better than no change), and oxynitrides, the interface's own dipole and the other properties are unchecked.", "properties": {"barrier for holes": {"bar": "missed, with an error in a change of 0.63 eV, where 0.5 was allowed and predicting no change gives 1.03", "least_change_taken_as_resolved": "0.65 eV"}}, "failed": {"barrier for electrons": "an error in a change of 1.63 eV, against a bar of 0.50 and 1.60 for predicting no change"}}, "known_limit": "Against 12 measured cases on GaN and SiC, ten of this method's conduction edges were within about 0.8 eV, as often high as low. MgO's was about 3 eV too low, and that of an oxide of Al and Ti 1.5 eV too high. So a change in the barrier for electrons between insulators was no better than predicting none. Where our DFT code holds a lanthanide's 4f shell in the core, it uses pslibrary's PAW files with an added f projector. That projector was set by agreement with VASP, so a repeat in VASP isn't wholly independent.", "caveats": ["The learned potential treated Er as Y. DFT has Er with its 4f shell in the core, so the edges leave out any 4f levels.", "By our own rule, a cell is partly crystallised if its cations' strongest Bragg peak is over half a perfect crystal's. Glassy ones have 0.15 to 0.4 of it, and some lie between.", "The hybrid's gaps of these glasses can miss those of real films by about 2 eV either way. Silica's is 9.9 eV against a measured 8.9 (Afanas'ev and Stesmans, 2000), and MgO's barriers on GaN are 2.3 eV for holes and 0.1 for electrons, against a measured 1.2 and 2.8 (Supardan and colleagues, 2019)."], "against_photoemission": "This very pair wasn't compared. In the check's SiO₂ on GaN, the barrier for holes is within 0.1 eV of the median of 2 series of measurements (whose values span 1.2 eV). This design may miss by another amount.", "quench_ps": 13.8, "partly_crystallised": false, "strongest_bragg_peak_of_the_cations": 0.21, "barriers_ev": {"electrons": 2.695, "holes": 1.452}, "r2scan_gap_at_one_k_point_ev": 1.808, "largest_force_left_ev_angstrom": 0.152, "structure_from_learned_potential": {"lattice_angstrom": [[9.567, 5.524, 0.0], [-9.567, 5.524, 0.0], [0.0, 0.0, 45.982]], "sites_fractional": [["Ga", 0.0065, 0.5024, 0.6077], ["Ga", 0.1696, 0.8366, 0.6083], ["Ga", 0.0072, 0.0037, 0.6109], ["Ga", 0.1683, 0.3335, 0.6103], ["Ga", 0.3313, 0.67, 0.612], ["Ga", 0.3448, 0.1693, 0.6114], ["Ga", 0.5043, 0.5047, 0.6029], ["Ga", 0.6772, 0.844, 0.6127], ["Ga", 0.5072, 0.0065, 0.6117], ["Ga", 0.6763, 0.3395, 0.6071], ["Ga", 0.8377, 0.6692, 0.6114], ["Ga", 0.8372, 0.1672, 0.6075], ["N", 0.1695, 0.6694, 0.5949], ["N", 0.3417, 0.0054, 0.5961], ["N", 0.1785, 0.1719, 0.5975], ["N", 0.3352, 0.5028, 0.5972], ["N", 0.5034, 0.836, 0.599], ["N", 0.505, 0.3374, 0.5956], ["N", 0.6711, 0.6727, 0.597], ["N", 0.8421, 0.004, 0.5951], ["N", 0.6713, 0.1696, 0.595], ["N", 0.8404, 0.5065, 0.5955], ["N", 0.0008, 0.8344, 0.5959], ["N", 0.0059, 0.3353, 0.5946], ["Ga", 0.1671, 0.6672, 0.5532], ["Ga", 0.3349, 0.001, 0.5538], ["Ga", 0.168, 0.1668, 0.5544], ["Ga", 0.3315, 0.5003, 0.5534], ["Ga", 0.5007, 0.8339, 0.5551], ["Ga", 0.4997, 0.3319, 0.5526], ["Ga", 0.6697, 0.67, 0.5535], ["Ga", 0.8348, 0.0002, 0.5535], ["Ga", 0.6668, 0.166, 0.5531], ["Ga", 0.8348, 0.5017, 0.5532], ["Ga", 1.0, 0.8336, 0.5538], ["Ga", 0.0005, 0.3332, 0.5529], ["N", 0.0, 0.5, 0.5398], ["N", 0.1667, 0.8333, 0.5398], ["N", 0.0, 0.0, 0.5398], ["N", 0.1667, 0.3333, 0.5398], ["N", 0.3333, 0.6667, 0.5398], ["N", 0.3333, 0.1667, 0.5398], ["N", 0.5, 0.5, 0.5398], ["N", 0.6667, 0.8333, 0.5398], ["N", 0.5, 0.0, 0.5398], ["N", 0.6667, 0.3333, 0.5398], ["N", 0.8333, 0.6667, 0.5398], ["N", 0.8333, 0.1667, 0.5398], ["Ga", 0.0, 0.5, 0.4972], ["Ga", 0.1667, 0.8333, 0.4972], ["Ga", 0.0, 0.0, 0.4972], ["Ga", 0.1667, 0.3333, 0.4972], ["Ga", 0.3333, 0.6667, 0.4972], ["Ga", 0.3333, 0.1667, 0.4972], ["Ga", 0.5, 0.5, 0.4972], ["Ga", 0.6667, 0.8333, 0.4972], ["Ga", 0.5, 0.0, 0.4972], ["Ga", 0.6667, 0.3333, 0.4972], ["Ga", 0.8333, 0.6667, 0.4972], ["Ga", 0.8333, 0.1667, 0.4972], ["N", 0.1667, 0.6667, 0.4833], ["N", 0.3333, 1.0, 0.4833], ["N", 0.1667, 0.1667, 0.4833], ["N", 0.3333, 0.5, 0.4833], ["N", 0.5, 0.8333, 0.4833], ["N", 0.5, 0.3333, 0.4833], ["N", 0.6667, 0.6667, 0.4833], ["N", 0.8333, 1.0, 0.4833], ["N", 0.6667, 0.1667, 0.4833], ["N", 0.8333, 0.5, 0.4833], ["N", 0.0, 0.8333, 0.4833], ["N", 1.0, 0.3333, 0.4833], ["Ga", 0.1667, 0.6667, 0.4407], ["Ga", 0.3333, 1.0, 0.4407], ["Ga", 0.1667, 0.1667, 0.4407], ["Ga", 0.3333, 0.5, 0.4407], ["Ga", 0.5, 0.8333, 0.4407], ["Ga", 0.5, 0.3333, 0.4407], ["Ga", 0.6667, 0.6667, 0.4407], ["Ga", 0.8333, 1.0, 0.4407], ["Ga", 0.6667, 0.1667, 0.4407], ["Ga", 0.8333, 0.5, 0.4407], ["Ga", 0.0, 0.8333, 0.4407], ["Ga", 1.0, 0.3333, 0.4407], ["N", 0.0, 0.5, 0.4268], ["N", 0.1667, 0.8333, 0.4268], ["N", 0.0, 0.0, 0.4268], ["N", 0.1667, 0.3333, 0.4268], ["N", 0.3333, 0.6667, 0.4268], ["N", 0.3333, 0.1667, 0.4268], ["N", 0.5, 0.5, 0.4268], ["N", 0.6667, 0.8333, 0.4268], ["N", 0.5, 0.0, 0.4268], ["N", 0.6667, 0.3333, 0.4268], ["N", 0.8333, 0.6667, 0.4268], ["N", 0.8333, 0.1667, 0.4268], ["Ga", 0.0, 0.5, 0.3843], ["Ga", 0.1667, 0.8333, 0.3843], ["Ga", 0.0, 0.0, 0.3843], ["Ga", 0.1667, 0.3333, 0.3843], ["Ga", 0.3333, 0.6667, 0.3843], ["Ga", 0.3333, 0.1667, 0.3843], ["Ga", 0.5, 0.5, 0.3843], ["Ga", 0.6667, 0.8333, 0.3843], ["Ga", 0.5, 0.0, 0.3843], ["Ga", 0.6667, 0.3333, 0.3843], ["Ga", 0.8333, 0.6667, 0.3843], ["Ga", 0.8333, 0.1667, 0.3843], ["N", 0.1667, 0.6667, 0.3703], ["N", 0.3333, 1.0, 0.3703], ["N", 0.1667, 0.1667, 0.3703], ["N", 0.3333, 0.5, 0.3703], ["N", 0.5, 0.8333, 0.3703], ["N", 0.5, 0.3333, 0.3703], ["N", 0.6667, 0.6667, 0.3703], ["N", 0.8333, 1.0, 0.3703], ["N", 0.6667, 0.1667, 0.3703], ["N", 0.8333, 0.5, 0.3703], ["N", 0.0, 0.8333, 0.3703], ["N", 1.0, 0.3333, 0.3703], ["H", 0.3333, 1.0, 0.3482], ["H", 0.1667, 0.1667, 0.3482], ["H", 0.3333, 0.5, 0.3482], ["H", 0.5, 0.8333, 0.3482], ["H", 0.6667, 0.6667, 0.3482], ["H", 0.6667, 0.1667, 0.3482], ["H", 0.8333, 0.5, 0.3482], ["H", 0.0, 0.8333, 0.3482], ["H", 1.0, 0.3333, 0.3482], ["Ga", 0.0033, 0.4988, 0.9999], ["Ga", 0.1629, 0.8335, 0.9992], ["Ga", 0.0034, 0.0032, 0.0002], ["Ga", 0.1672, 0.3349, 0.9995], ["Ga", 0.3359, 0.6714, 0.9994], ["Ga", 0.3337, 0.1683, 0.0042], ["Ga", 0.5041, 0.5003, 0.9936], ["Ga", 0.6709, 0.8312, 0.0002], ["Ga", 0.4943, 0.0016, 0.0011], ["Ga", 0.6669, 0.3352, 0.0007], ["Ga", 0.834, 0.6641, 0.9989], ["Ga", 0.828, 0.1604, 0.0014], ["N", 0.1686, 0.6688, 0.0137], ["N", 0.3269, 0.9976, 0.0154], ["N", 0.1662, 0.1695, 0.0157], ["N", 0.3385, 0.5039, 0.0112], ["N", 0.5051, 0.8366, 0.0132], ["N", 0.5018, 0.3389, 0.014], ["N", 0.6657, 0.6624, 0.0122], ["N", 0.8343, 0.9981, 0.0142], ["N", 0.6636, 0.1657, 0.0143], ["N", 0.8364, 0.5006, 0.0139], ["N", 0.9964, 0.8331, 0.0137], ["N", 0.9974, 0.3277, 0.0139], ["Ga", 0.1671, 0.6672, 0.0561], ["Ga", 0.3319, 0.9989, 0.0572], ["Ga", 0.1659, 0.1671, 0.0571], ["Ga", 0.3352, 0.5005, 0.055], ["Ga", 0.5008, 0.8336, 0.0561], ["Ga", 0.501, 0.3358, 0.0563], ["Ga", 0.666, 0.6649, 0.0554], ["Ga", 0.8338, 0.9996, 0.0566], ["Ga", 0.6662, 0.1667, 0.0567], ["Ga", 0.8342, 0.5005, 0.0562], ["Ga", 0.9995, 0.8332, 0.0561], ["Ga", 0.0002, 0.3327, 0.0564], ["N", 0.0, 0.5, 0.0704], ["N", 0.1667, 0.8333, 0.0704], ["N", 0.0, 0.0, 0.0704], ["N", 0.1667, 0.3333, 0.0704], ["N", 0.3333, 0.6667, 0.0704], ["N", 0.3333, 0.1667, 0.0704], ["N", 0.5, 0.5, 0.0704], ["N", 0.6667, 0.8333, 0.0704], ["N", 0.5, 0.0, 0.0704], ["N", 0.6667, 0.3333, 0.0704], ["N", 0.8333, 0.6667, 0.0704], ["N", 0.8333, 0.1667, 0.0704], ["Ga", 0.0, 0.5, 0.113], ["Ga", 0.1667, 0.8333, 0.113], ["Ga", 0.0, 0.0, 0.113], ["Ga", 0.1667, 0.3333, 0.113], ["Ga", 0.3333, 0.6667, 0.113], ["Ga", 0.3333, 0.1667, 0.113], ["Ga", 0.5, 0.5, 0.113], ["Ga", 0.6667, 0.8333, 0.113], ["Ga", 0.5, 0.0, 0.113], ["Ga", 0.6667, 0.3333, 0.113], ["Ga", 0.8333, 0.6667, 0.113], ["Ga", 0.8333, 0.1667, 0.113], ["N", 0.1667, 0.6667, 0.1269], ["N", 0.3333, 1.0, 0.1269], ["N", 0.1667, 0.1667, 0.1269], ["N", 0.3333, 0.5, 0.1269], ["N", 0.5, 0.8333, 0.1269], ["N", 0.5, 0.3333, 0.1269], ["N", 0.6667, 0.6667, 0.1269], ["N", 0.8333, 1.0, 0.1269], ["N", 0.6667, 0.1667, 0.1269], ["N", 0.8333, 0.5, 0.1269], ["N", 0.0, 0.8333, 0.1269], ["N", 1.0, 0.3333, 0.1269], ["Ga", 0.1667, 0.6667, 0.1694], ["Ga", 0.3333, 1.0, 0.1694], ["Ga", 0.1667, 0.1667, 0.1694], ["Ga", 0.3333, 0.5, 0.1694], ["Ga", 0.5, 0.8333, 0.1694], ["Ga", 0.5, 0.3333, 0.1694], ["Ga", 0.6667, 0.6667, 0.1694], ["Ga", 0.8333, 1.0, 0.1694], ["Ga", 0.6667, 0.1667, 0.1694], ["Ga", 0.8333, 0.5, 0.1694], ["Ga", 0.0, 0.8333, 0.1694], ["Ga", 1.0, 0.3333, 0.1694], ["N", 0.0, 0.5, 0.1834], ["N", 0.1667, 0.8333, 0.1834], ["N", 0.0, 0.0, 0.1834], ["N", 0.1667, 0.3333, 0.1834], ["N", 0.3333, 0.6667, 0.1834], ["N", 0.3333, 0.1667, 0.1834], ["N", 0.5, 0.5, 0.1834], ["N", 0.6667, 0.8333, 0.1834], ["N", 0.5, 0.0, 0.1834], ["N", 0.6667, 0.3333, 0.1834], ["N", 0.8333, 0.6667, 0.1834], ["N", 0.8333, 0.1667, 0.1834], ["Ga", 0.0, 0.5, 0.2259], ["Ga", 0.1667, 0.8333, 0.2259], ["Ga", 0.0, 0.0, 0.2259], ["Ga", 0.1667, 0.3333, 0.2259], ["Ga", 0.3333, 0.6667, 0.2259], ["Ga", 0.3333, 0.1667, 0.2259], ["Ga", 0.5, 0.5, 0.2259], ["Ga", 0.6667, 0.8333, 0.2259], ["Ga", 0.5, 0.0, 0.2259], ["Ga", 0.6667, 0.3333, 0.2259], ["Ga", 0.8333, 0.6667, 0.2259], ["Ga", 0.8333, 0.1667, 0.2259], ["N", 0.1667, 0.6667, 0.2399], ["N", 0.3333, 1.0, 0.2399], ["N", 0.1667, 0.1667, 0.2399], ["N", 0.3333, 0.5, 0.2399], ["N", 0.5, 0.8333, 0.2399], ["N", 0.5, 0.3333, 0.2399], ["N", 0.6667, 0.6667, 0.2399], ["N", 0.8333, 1.0, 0.2399], ["N", 0.6667, 0.1667, 0.2399], ["N", 0.8333, 0.5, 0.2399], ["N", 0.0, 0.8333, 0.2399], ["N", 1.0, 0.3333, 0.2399], ["H", 0.3333, 1.0, 0.262], ["H", 0.1667, 0.1667, 0.262], ["H", 0.3333, 0.5, 0.262], ["H", 0.5, 0.8333, 0.262], ["H", 0.6667, 0.6667, 0.262], ["H", 0.6667, 0.1667, 0.262], ["H", 0.8333, 0.5, 0.262], ["H", 0.0, 0.8333, 0.262], ["H", 1.0, 0.3333, 0.262], ["O", 0.8385, 0.8414, 0.8141], ["Si", 0.5487, 0.2008, 0.6635], ["Si", 0.5982, 0.4058, 0.801], ["Si", 0.9767, 0.9572, 0.8321], ["Si", 0.1923, 0.8397, 0.6808], ["O", 0.0401, 0.0061, 0.6496], ["O", 0.0537, 0.775, 0.7737], ["O", 0.3456, 0.7041, 0.9593], ["O", 0.3174, 0.9945, 0.79], ["O", 0.3715, 0.483, 0.7504], ["O", 0.9828, 0.4572, 0.6474], ["Er", 0.8663, 0.8477, 0.6763], ["O", 0.213, 0.1671, 0.9165], ["O", 0.319, 0.8134, 0.9127], ["Si", 0.438, 0.6425, 0.7662], ["Er", 0.0154, 0.0277, 0.8952], ["Er", 0.4889, 0.8336, 0.8827], ["O", 0.8538, 0.1837, 0.6476], ["O", 0.9541, 0.0718, 0.7004], ["Si", 0.361, 0.4824, 0.8752], ["O", 0.1383, 0.1234, 0.7361], ["O", 0.5705, 0.9155, 0.9283], ["O", 0.7349, 0.1356, 0.7378], ["O", 0.4372, 0.9843, 0.9629], ["O", 0.7077, 0.5095, 0.7759], ["Er", 0.853, 0.5043, 0.6781], ["O", 0.4597, 0.6757, 0.6827], ["O", 0.5377, 0.5063, 0.9526], ["O", 0.6479, 0.7663, 0.8783], ["O", 0.3235, 0.3624, 0.7019], ["O", 0.2148, 0.3435, 0.8721], ["Si", 0.0329, 0.3466, 0.7864], ["O", 0.0473, 0.7023, 0.6922], ["Er", 0.0093, 0.3227, 0.8616], ["O", 0.5747, 0.2977, 0.8577], ["O", 0.587, 0.5849, 0.716], ["O", 0.0089, 0.6262, 0.9183], ["O", 0.6495, 0.5193, 0.8303], ["O", 0.7254, 0.8819, 0.6501], ["O", 0.8516, 0.5001, 0.7252], ["Er", 0.6957, 0.6862, 0.9197], ["O", 0.1838, 0.3215, 0.9596], ["Si", 0.9929, 0.3231, 0.6604], ["Er", 0.6808, 0.3167, 0.7453], ["Er", 0.4957, 0.3035, 0.9333], ["O", 0.3153, 0.6492, 0.7823], ["O", 0.5844, 0.6811, 0.7822], ["O", 0.0376, 0.0418, 0.9607], ["O", 0.614, 0.2658, 0.7954], ["Si", 0.6242, 0.4597, 0.8641], ["O", 0.8436, 0.6607, 0.9581], ["O", 0.8269, 0.0064, 0.9132], ["Si", 0.4074, 0.8554, 0.9426], ["Si", 0.4481, 0.4326, 0.7259], ["O", 0.0723, 0.4256, 0.8167], ["O", 0.8704, 0.0097, 0.7585], ["O", 0.9968, 0.3485, 0.9078], ["Er", 0.2484, 0.6379, 0.8277], ["O", 0.661, 0.3285, 0.9613], ["O", 0.9495, 0.8148, 0.9143], ["O", 0.132, 0.3167, 0.6507], ["O", 0.497, 0.4551, 0.8842], ["Er", 0.9998, 0.6849, 0.8733], ["Si", 0.991, 0.7345, 0.9397], ["Er", 0.8121, 0.7367, 0.7706], ["Si", 0.1584, 0.8766, 0.7997], ["O", 0.8279, 0.6568, 0.6513], ["O", 0.3201, 0.8133, 0.6908], ["O", 0.0415, 0.4433, 0.7582], ["O", 0.2648, 0.6239, 0.6486], ["O", 0.1993, 0.5591, 0.7068], ["O", 0.6421, 0.9846, 0.7873], ["O", 0.1162, 0.5731, 0.8681], ["Si", 0.9722, 0.0111, 0.732], ["O", 0.4682, 0.8256, 0.8341], ["O", 0.8714, 0.2202, 0.7872], ["O", 0.1941, 0.8503, 0.6464], ["O", 0.1303, 0.2838, 0.7759], ["O", 0.9216, 0.8465, 0.7285], ["O", 0.209, 0.9756, 0.6966], ["Er", 0.8342, 0.3225, 0.936], ["O", 0.7023, 0.863, 0.7053], ["O", 0.7624, 0.5586, 0.8828], ["O", 0.5328, 0.0479, 0.8643], ["O", 0.783, 0.1207, 0.9606], ["Er", 0.6102, 0.7343, 0.8304], ["O", 0.5467, 0.0604, 0.651], ["Si", 0.561, 0.7206, 0.7105], ["O", 0.0098, 0.8841, 0.8592], ["Er", 0.74, 0.0744, 0.69], ["O", 0.154, 0.7812, 0.8266], ["O", 0.1269, 0.817, 0.9598], ["O", 0.4018, 0.5645, 0.844], ["Er", 0.2004, 0.1483, 0.6814], ["O", 0.479, 0.316, 0.7388], ["Er", 0.0706, 0.6358, 0.7378], ["Si", 0.7741, 0.0818, 0.7677], ["O", 0.3975, 0.1912, 0.6528], ["O", 0.789, 0.2562, 0.8594], ["O", 0.4345, 0.3522, 0.7997], ["Er", 0.5173, 0.0358, 0.8149], ["O", 0.7104, 0.8424, 0.9595], ["O", 0.4823, 0.7434, 0.7376], ["O", 0.9543, 0.3129, 0.6944], ["O", 0.6694, 0.3442, 0.647], ["Er", 0.2684, 0.1884, 0.7783], ["Si", 0.1826, 0.1783, 0.9504], ["Er", 0.1378, 0.3571, 0.7274], ["O", 0.104, 0.9947, 0.8073], ["Er", 0.1673, 0.5525, 0.9221], ["O", 0.6184, 0.2265, 0.6955], ["Si", 0.6406, 0.2083, 0.8736], ["Si", 0.3069, 0.6632, 0.6822], ["O", 0.0123, 0.4736, 0.9614], ["Si", 0.7327, 0.9791, 0.9412], ["O", 0.6383, 0.2443, 0.9077], ["O", 0.9769, 0.0891, 0.8472], ["O", 0.3246, 0.1841, 0.9643], ["O", 0.3688, 0.5935, 0.8995]]}, "structure_after_r2scan": {"lattice_angstrom": [[9.567, 5.524, 0.0], [-9.567, 5.524, 0.0], [0.0, 0.0, 45.982]], "sites_fractional": [["Ga", 0.0022, 0.499, 0.6095], ["Ga", 0.1642, 0.8325, 0.6088], ["Ga", 0.0013, 0.9995, 0.6119], ["Ga", 0.1622, 0.33, 0.6117], ["Ga", 0.3258, 0.6652, 0.6124], ["Ga", 0.3392, 0.1656, 0.6125], ["Ga", 0.5006, 0.5012, 0.6035], ["Ga", 0.6706, 0.8377, 0.6119], ["Ga", 0.5021, 0.002, 0.6115], ["Ga", 0.6712, 0.3355, 0.6087], ["Ga", 0.8335, 0.6676, 0.6122], ["Ga", 0.8309, 0.1625, 0.6088], ["N", 0.1642, 0.6654, 0.5953], ["N", 0.3358, 0.0014, 0.5967], ["N", 0.1735, 0.1687, 0.5983], ["N", 0.3305, 0.4985, 0.5977], ["N", 0.4973, 0.8314, 0.5986], ["N", 0.5007, 0.3331, 0.5963], ["N", 0.6674, 0.668, 0.5965], ["N", 0.8374, 0.0014, 0.5955], ["N", 0.6671, 0.1671, 0.5955], ["N", 0.836, 0.5028, 0.5966], ["N", 0.9964, 0.8323, 0.5961], ["N", 0.0004, 0.3319, 0.5956], ["Ga", 0.1661, 0.6665, 0.5535], ["Ga", 0.334, 0.0004, 0.5542], ["Ga", 0.1675, 0.1665, 0.5549], ["Ga", 0.3308, 0.4998, 0.5537], ["Ga", 0.4996, 0.8332, 0.555], ["Ga", 0.4995, 0.3313, 0.5531], ["Ga", 0.6692, 0.6691, 0.5535], ["Ga", 0.8346, 0.0003, 0.5538], ["Ga", 0.6668, 0.1661, 0.5535], ["Ga", 0.8345, 0.5014, 0.554], ["Ga", 0.9991, 0.8334, 0.5541], ["Ga", 0.9998, 0.333, 0.5536], ["N", 0.0, 0.5, 0.5398], ["N", 0.1667, 0.8333, 0.5398], ["N", 0.0, 0.0, 0.5398], ["N", 0.1667, 0.3333, 0.5398], ["N", 0.3333, 0.6667, 0.5398], ["N", 0.3333, 0.1667, 0.5398], ["N", 0.5, 0.5, 0.5398], ["N", 0.6667, 0.8333, 0.5398], ["N", 0.5, 0.0, 0.5398], ["N", 0.6667, 0.3333, 0.5398], ["N", 0.8333, 0.6667, 0.5398], ["N", 0.8333, 0.1667, 0.5398], ["Ga", 0.0, 0.5, 0.4972], ["Ga", 0.1667, 0.8333, 0.4972], ["Ga", 0.0, 0.0, 0.4972], ["Ga", 0.1667, 0.3333, 0.4972], ["Ga", 0.3333, 0.6667, 0.4972], ["Ga", 0.3333, 0.1667, 0.4972], ["Ga", 0.5, 0.5, 0.4972], ["Ga", 0.6667, 0.8333, 0.4972], ["Ga", 0.5, 0.0, 0.4972], ["Ga", 0.6667, 0.3333, 0.4972], ["Ga", 0.8333, 0.6667, 0.4972], ["Ga", 0.8333, 0.1667, 0.4972], ["N", 0.1667, 0.6667, 0.4833], ["N", 0.3333, 1.0, 0.4833], ["N", 0.1667, 0.1667, 0.4833], ["N", 0.3333, 0.5, 0.4833], ["N", 0.5, 0.8333, 0.4833], ["N", 0.5, 0.3333, 0.4833], ["N", 0.6667, 0.6667, 0.4833], ["N", 0.8333, 1.0, 0.4833], ["N", 0.6667, 0.1667, 0.4833], ["N", 0.8333, 0.5, 0.4833], ["N", 0.0, 0.8333, 0.4833], ["N", 1.0, 0.3333, 0.4833], ["Ga", 0.1667, 0.6667, 0.4407], ["Ga", 0.3333, 1.0, 0.4407], ["Ga", 0.1667, 0.1667, 0.4407], ["Ga", 0.3333, 0.5, 0.4407], ["Ga", 0.5, 0.8333, 0.4407], ["Ga", 0.5, 0.3333, 0.4407], ["Ga", 0.6667, 0.6667, 0.4407], ["Ga", 0.8333, 1.0, 0.4407], ["Ga", 0.6667, 0.1667, 0.4407], ["Ga", 0.8333, 0.5, 0.4407], ["Ga", 0.0, 0.8333, 0.4407], ["Ga", 1.0, 0.3333, 0.4407], ["N", 0.0, 0.5, 0.4268], ["N", 0.1667, 0.8333, 0.4268], ["N", 0.0, 0.0, 0.4268], ["N", 0.1667, 0.3333, 0.4268], ["N", 0.3333, 0.6667, 0.4268], ["N", 0.3333, 0.1667, 0.4268], ["N", 0.5, 0.5, 0.4268], ["N", 0.6667, 0.8333, 0.4268], ["N", 0.5, 0.0, 0.4268], ["N", 0.6667, 0.3333, 0.4268], ["N", 0.8333, 0.6667, 0.4268], ["N", 0.8333, 0.1667, 0.4268], ["Ga", 0.0, 0.5, 0.3843], ["Ga", 0.1667, 0.8333, 0.3843], ["Ga", 0.0, 0.0, 0.3843], ["Ga", 0.1667, 0.3333, 0.3843], ["Ga", 0.3333, 0.6667, 0.3843], ["Ga", 0.3333, 0.1667, 0.3843], ["Ga", 0.5, 0.5, 0.3843], ["Ga", 0.6667, 0.8333, 0.3843], ["Ga", 0.5, 0.0, 0.3843], ["Ga", 0.6667, 0.3333, 0.3843], ["Ga", 0.8333, 0.6667, 0.3843], ["Ga", 0.8333, 0.1667, 0.3843], ["N", 0.1667, 0.6667, 0.3703], ["N", 0.3333, 1.0, 0.3703], ["N", 0.1667, 0.1667, 0.3703], ["N", 0.3333, 0.5, 0.3703], ["N", 0.5, 0.8333, 0.3703], ["N", 0.5, 0.3333, 0.3703], ["N", 0.6667, 0.6667, 0.3703], ["N", 0.8333, 1.0, 0.3703], ["N", 0.6667, 0.1667, 0.3703], ["N", 0.8333, 0.5, 0.3703], ["N", 0.0, 0.8333, 0.3703], ["N", 1.0, 0.3333, 0.3703], ["H", 0.3333, 1.0, 0.3482], ["H", 0.1667, 0.1667, 0.3482], ["H", 0.3333, 0.5, 0.3482], ["H", 0.5, 0.8333, 0.3482], ["H", 0.6667, 0.6667, 0.3482], ["H", 0.6667, 0.1667, 0.3482], ["H", 0.8333, 0.5, 0.3482], ["H", 0.0, 0.8333, 0.3482], ["H", 1.0, 0.3333, 0.3482], ["Ga", 0.0026, 0.5001, 0.9989], ["Ga", 0.1591, 0.832, 0.9981], ["Ga", 0.0031, 0.0026, 0.0007], ["Ga", 0.1665, 0.3328, 0.9989], ["Ga", 0.334, 0.6708, 0.9987], ["Ga", 0.3314, 0.1665, 0.002], ["Ga", 0.5037, 0.498, 0.9931], ["Ga", 0.6713, 0.83, 0.9999], ["Ga", 0.4938, 0.001, 0.0014], ["Ga", 0.6688, 0.3346, 0.0013], ["Ga", 0.8329, 0.6623, 0.9989], ["Ga", 0.8266, 0.1574, 0.0029], ["N", 0.1677, 0.6692, 0.0132], ["N", 0.3247, 0.9967, 0.0146], ["N", 0.1677, 0.1696, 0.0155], ["N", 0.3378, 0.5031, 0.0106], ["N", 0.5045, 0.8354, 0.0128], ["N", 0.5003, 0.3358, 0.0131], ["N", 0.6643, 0.6604, 0.0121], ["N", 0.8336, 0.9955, 0.0148], ["N", 0.6627, 0.1643, 0.015], ["N", 0.8367, 0.5001, 0.0142], ["N", 0.995, 0.8317, 0.0138], ["N", 0.9972, 0.3284, 0.0133], ["Ga", 0.1668, 0.6674, 0.0557], ["Ga", 0.3311, 0.9991, 0.0567], ["Ga", 0.1666, 0.1673, 0.0569], ["Ga", 0.3351, 0.5006, 0.0546], ["Ga", 0.5007, 0.8334, 0.0559], ["Ga", 0.5, 0.3349, 0.0558], ["Ga", 0.6658, 0.6646, 0.0553], ["Ga", 0.8337, 0.9989, 0.0569], ["Ga", 0.6658, 0.1666, 0.057], ["Ga", 0.8345, 0.5006, 0.0562], ["Ga", 0.9994, 0.8329, 0.056], ["Ga", 0.0005, 0.3334, 0.056], ["N", 0.0, 0.5, 0.0704], ["N", 0.1667, 0.8333, 0.0704], ["N", 0.0, 0.0, 0.0704], ["N", 0.1667, 0.3333, 0.0704], ["N", 0.3333, 0.6667, 0.0704], ["N", 0.3333, 0.1667, 0.0704], ["N", 0.5, 0.5, 0.0704], ["N", 0.6667, 0.8333, 0.0704], ["N", 0.5, 0.0, 0.0704], ["N", 0.6667, 0.3333, 0.0704], ["N", 0.8333, 0.6667, 0.0704], ["N", 0.8333, 0.1667, 0.0704], ["Ga", 0.0, 0.5, 0.113], ["Ga", 0.1667, 0.8333, 0.113], ["Ga", 0.0, 0.0, 0.113], ["Ga", 0.1667, 0.3333, 0.113], ["Ga", 0.3333, 0.6667, 0.113], ["Ga", 0.3333, 0.1667, 0.113], ["Ga", 0.5, 0.5, 0.113], ["Ga", 0.6667, 0.8333, 0.113], ["Ga", 0.5, 0.0, 0.113], ["Ga", 0.6667, 0.3333, 0.113], ["Ga", 0.8333, 0.6667, 0.113], ["Ga", 0.8333, 0.1667, 0.113], ["N", 0.1667, 0.6667, 0.1269], ["N", 0.3333, 1.0, 0.1269], ["N", 0.1667, 0.1667, 0.1269], ["N", 0.3333, 0.5, 0.1269], ["N", 0.5, 0.8333, 0.1269], ["N", 0.5, 0.3333, 0.1269], ["N", 0.6667, 0.6667, 0.1269], ["N", 0.8333, 1.0, 0.1269], ["N", 0.6667, 0.1667, 0.1269], ["N", 0.8333, 0.5, 0.1269], ["N", 0.0, 0.8333, 0.1269], ["N", 1.0, 0.3333, 0.1269], ["Ga", 0.1667, 0.6667, 0.1694], ["Ga", 0.3333, 1.0, 0.1694], ["Ga", 0.1667, 0.1667, 0.1694], ["Ga", 0.3333, 0.5, 0.1694], ["Ga", 0.5, 0.8333, 0.1694], ["Ga", 0.5, 0.3333, 0.1694], ["Ga", 0.6667, 0.6667, 0.1694], ["Ga", 0.8333, 1.0, 0.1694], ["Ga", 0.6667, 0.1667, 0.1694], ["Ga", 0.8333, 0.5, 0.1694], ["Ga", 0.0, 0.8333, 0.1694], ["Ga", 1.0, 0.3333, 0.1694], ["N", 0.0, 0.5, 0.1834], ["N", 0.1667, 0.8333, 0.1834], ["N", 0.0, 0.0, 0.1834], ["N", 0.1667, 0.3333, 0.1834], ["N", 0.3333, 0.6667, 0.1834], ["N", 0.3333, 0.1667, 0.1834], ["N", 0.5, 0.5, 0.1834], ["N", 0.6667, 0.8333, 0.1834], ["N", 0.5, 0.0, 0.1834], ["N", 0.6667, 0.3333, 0.1834], ["N", 0.8333, 0.6667, 0.1834], ["N", 0.8333, 0.1667, 0.1834], ["Ga", 0.0, 0.5, 0.2259], ["Ga", 0.1667, 0.8333, 0.2259], ["Ga", 0.0, 0.0, 0.2259], ["Ga", 0.1667, 0.3333, 0.2259], ["Ga", 0.3333, 0.6667, 0.2259], ["Ga", 0.3333, 0.1667, 0.2259], ["Ga", 0.5, 0.5, 0.2259], ["Ga", 0.6667, 0.8333, 0.2259], ["Ga", 0.5, 0.0, 0.2259], ["Ga", 0.6667, 0.3333, 0.2259], ["Ga", 0.8333, 0.6667, 0.2259], ["Ga", 0.8333, 0.1667, 0.2259], ["N", 0.1667, 0.6667, 0.2399], ["N", 0.3333, 1.0, 0.2399], ["N", 0.1667, 0.1667, 0.2399], ["N", 0.3333, 0.5, 0.2399], ["N", 0.5, 0.8333, 0.2399], ["N", 0.5, 0.3333, 0.2399], ["N", 0.6667, 0.6667, 0.2399], ["N", 0.8333, 1.0, 0.2399], ["N", 0.6667, 0.1667, 0.2399], ["N", 0.8333, 0.5, 0.2399], ["N", 0.0, 0.8333, 0.2399], ["N", 1.0, 0.3333, 0.2399], ["H", 0.3333, 1.0, 0.262], ["H", 0.1667, 0.1667, 0.262], ["H", 0.3333, 0.5, 0.262], ["H", 0.5, 0.8333, 0.262], ["H", 0.6667, 0.6667, 0.262], ["H", 0.6667, 0.1667, 0.262], ["H", 0.8333, 0.5, 0.262], ["H", 0.0, 0.8333, 0.262], ["H", 1.0, 0.3333, 0.262], ["O", 0.8115, 0.8118, 0.814], ["Si", 0.5348, 0.1867, 0.6644], ["Si", 0.5778, 0.381, 0.8014], ["Si", 0.948, 0.9239, 0.8329], ["Si", 0.1716, 0.827, 0.6815], ["O", 0.022, 1.0, 0.651], ["O", 0.0286, 0.7528, 0.7726], ["O", 0.3378, 0.7065, 0.9587], ["O", 0.292, 0.9712, 0.7918], ["O", 0.3539, 0.4694, 0.7507], ["O", 0.9666, 0.4465, 0.6494], ["Er", 0.8471, 0.8421, 0.6767], ["O", 0.1802, 0.1517, 0.9142], ["O", 0.3224, 0.83, 0.9126], ["Si", 0.4203, 0.6277, 0.7668], ["Er", 0.9887, 0.0065, 0.8942], ["Er", 0.4894, 0.8495, 0.8831], ["O", 0.8379, 0.1724, 0.6493], ["O", 0.9409, 0.0588, 0.7025], ["Si", 0.352, 0.4976, 0.8721], ["O", 0.119, 0.0987, 0.7396], ["O", 0.5676, 0.909, 0.9293], ["O", 0.7125, 0.1191, 0.7415], ["O", 0.4399, 0.9896, 0.9631], ["O", 0.6865, 0.4878, 0.7766], ["Er", 0.8395, 0.502, 0.678], ["O", 0.4389, 0.6635, 0.6836], ["O", 0.5359, 0.4963, 0.9519], ["O", 0.6382, 0.7776, 0.8762], ["O", 0.2999, 0.3464, 0.703], ["O", 0.2058, 0.3593, 0.8683], ["Si", 0.0141, 0.3357, 0.7875], ["O", 0.0297, 0.6891, 0.6939], ["Er", 0.0009, 0.3313, 0.8632], ["O", 0.5361, 0.2814, 0.8714], ["O", 0.5685, 0.5783, 0.7162], ["O", 0.0057, 0.6484, 0.914], ["O", 0.6327, 0.4764, 0.8321], ["O", 0.7078, 0.8604, 0.6496], ["O", 0.8284, 0.4827, 0.7245], ["Er", 0.6767, 0.6745, 0.9189], ["O", 0.1762, 0.3145, 0.9593], ["Si", 0.9776, 0.3114, 0.6619], ["Er", 0.6605, 0.3023, 0.745], ["Er", 0.5098, 0.2954, 0.9344], ["O", 0.3014, 0.6375, 0.7838], ["O", 0.5663, 0.6655, 0.7829], ["O", 0.0351, 0.0377, 0.9618], ["O", 0.5967, 0.2433, 0.7954], ["Si", 0.5973, 0.4475, 0.8667], ["O", 0.8353, 0.647, 0.9587], ["O", 0.8261, 0.0294, 0.9134], ["Si", 0.4065, 0.8598, 0.9426], ["Si", 0.4315, 0.4226, 0.7255], ["O", 0.0557, 0.4192, 0.8173], ["O", 0.8521, 0.9955, 0.7603], ["O", 0.0001, 0.3614, 0.9083], ["Er", 0.2322, 0.6297, 0.8284], ["O", 0.6699, 0.325, 0.9619], ["O", 0.9113, 0.8136, 0.918], ["O", 0.1173, 0.3072, 0.6518], ["O", 0.4808, 0.4719, 0.8834], ["Er", 0.957, 0.6393, 0.8687], ["Si", 0.9759, 0.7372, 0.9389], ["Er", 0.7836, 0.7111, 0.7709], ["Si", 0.1315, 0.8504, 0.7992], ["O", 0.8177, 0.6538, 0.6522], ["O", 0.3012, 0.8016, 0.6901], ["O", 0.0193, 0.4275, 0.7587], ["O", 0.2485, 0.612, 0.6484], ["O", 0.1801, 0.5468, 0.7074], ["O", 0.6318, 0.9639, 0.7923], ["O", 0.1016, 0.5643, 0.8681], ["Si", 0.953, 0.9928, 0.7339], ["O", 0.4354, 0.826, 0.8363], ["O", 0.8549, 0.205, 0.7902], ["O", 0.1595, 0.8308, 0.6472], ["O", 0.1127, 0.2741, 0.7768], ["O", 0.8903, 0.8261, 0.7295], ["O", 0.1903, 0.9635, 0.6973], ["Er", 0.8397, 0.3065, 0.9381], ["O", 0.681, 0.8598, 0.705], ["O", 0.7331, 0.5481, 0.8864], ["O", 0.5728, 0.0694, 0.8606], ["O", 0.7782, 0.112, 0.9629], ["Er", 0.5929, 0.7586, 0.828], ["O", 0.5315, 0.0488, 0.6506], ["Si", 0.5431, 0.7145, 0.7109], ["O", 0.9772, 0.847, 0.8599], ["Er", 0.7305, 0.0753, 0.694], ["O", 0.1162, 0.7483, 0.8256], ["O", 0.1151, 0.8153, 0.9588], ["O", 0.4003, 0.5725, 0.8401], ["Er", 0.1815, 0.1342, 0.6827], ["O", 0.4749, 0.3129, 0.7362], ["Er", 0.041, 0.6144, 0.738], ["Si", 0.7576, 0.0664, 0.7709], ["O", 0.3836, 0.1808, 0.6544], ["O", 0.798, 0.3305, 0.8619], ["O", 0.413, 0.3228, 0.7995], ["Er", 0.4973, 0.0242, 0.8146], ["O", 0.7108, 0.839, 0.959], ["O", 0.4661, 0.733, 0.7388], ["O", 0.9413, 0.2963, 0.6962], ["O", 0.6568, 0.3343, 0.649], ["Er", 0.2295, 0.1641, 0.7821], ["Si", 0.1734, 0.1726, 0.9484], ["Er", 0.1236, 0.3486, 0.7287], ["O", 0.0762, 0.9665, 0.8081], ["Er", 0.1574, 0.5727, 0.9197], ["O", 0.602, 0.2008, 0.6966], ["Si", 0.6488, 0.2232, 0.8757], ["Si", 0.2865, 0.6503, 0.6823], ["O", 0.0102, 0.4837, 0.9599], ["Si", 0.7306, 0.9769, 0.9415], ["O", 0.648, 0.2179, 0.9109], ["O", 0.9526, 0.0586, 0.8475], ["O", 0.3222, 0.183, 0.9613], ["O", 0.3543, 0.6117, 0.8951]]}, "definitions": "The barrier for holes is the channel's valence edge less the insulator's, and that for electrons is the insulator's conduction edge less the channel's. By our own rule, the glass's valence edge passes over one filled level for every 20 anions, which in oxides usually puts it 0.2 to 0.7 eV under the highest, and with nitrogen can put it further. Its conduction edge passes over up to as many empty levels that are spread over fewer than ten atoms.", "run_times": ["r²SCAN and HSE06 on the channel's crystal in our DFT code (4 atoms): 11 s on 16 vCPUs (Intel Xeon).", "melt, quench and vibrations of the glass with PET-MAD, 6 runs (110 atoms): 1,765 to 1,879 s each on 4 vCPUs (AMD EPYC).", "r²SCAN relaxation of the glass in our DFT code, 6 runs (110 atoms): 159 to 420 s each on 16 vCPUs (AMD EPYC, Intel Xeon).", "levels of the glass in our DFT code, once with HSE06 and twice with dielectric-dependent PBE0, 6 runs (110 atoms): 327 to 532 s each on 16 vCPUs (AMD EPYC, Intel Xeon).", "melt and quench of the insulator on the channel with PET-MAD, 10 runs (287 atoms): 1,208 to 2,146 s each on 16 vCPUs (AMD EPYC, Intel Xeon).", "r²SCAN relaxation of the stack in our DFT code, 10 runs (377 atoms): 475 to 1,125 s each on 16 vCPUs (AMD EPYC, Intel Xeon)."]}